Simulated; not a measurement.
{"formula": "Ag2TcF8", "space_group": "C2/m", "property": "magnetic ground state among collinear orders", "method": {"name": "r²SCAN+rVV10", "program": "dft", "known_error": "On oxides and halides that come out as metals without a U in our tests, it told rightly whether a magnet has a net moment or is an antiferromagnet in 25 of 44, and gave moments to 32 of 38 that have no magnetic order. Its competing phases and elements may have used any of our builds. Put on one zero, their energies agreed within 0.13 meV per atom in nine of ten, but about one magnetic run in fifty ended in another state."}, "notes": ["The moments are spins alone, and a site's is that within a sphere whose radius is about 0.4 of its atom's shortest bond. That holds only a third to three quarters of a 4d or 5d ion's spin.", "A label such as F2 counts that element's sites, in the structure's order.", "The polarisation is averaged over about 0.1 eV.", "Without a U, r²SCAN+rVV10 can turn an insulating oxide or halide with moments into a metal.", "r²SCAN+rVV10 can give a metal moments that are too large, or that the real one lacks, and can choose the wrong order."], "caution": "Some of these results are doubtful; see the notes after them.", "values": {"magnetic_order": "ferrimagnetic", "kind_of_order_is_decided_in_this_method": true, "net_moment_μB_per_formula_unit": 1.0, "magnetisation_T": 0.076, "site_moments_μB": {"Ag": -0.38, "Tc": 1.24, "F2": -0.19, "F3": 0.04}, "spin_polarisation_at_fermi_level_percent": 100, "whole_band_gap_of_the_insulating_spin_eV": 1.9, "list_of_orders": [{"order": "parallel spins on Tc with Ag opposed", "energy_meV_per_magnetic_atom": 0}, {"order": "spins opposed in none of the Tc–Tc pairs at 4.46 Å and all at 5.95 Å", "energy_meV_per_magnetic_atom": 41}, {"order": "spins opposed in none of the Tc–Tc pairs at 4.46 Å and half at 5.95 Å", "energy_meV_per_magnetic_atom": 49}, {"order": "parallel spins on Tc with Ag opposed and other moments on Ag", "energy_meV_per_magnetic_atom": 77}, {"order": "spins opposed in all of the Tc–Tc pairs at 4.46 Å and half at 5.95 Å (0.3 μB on Ag)", "energy_meV_per_magnetic_atom": 82}]}, "structure": {"cell": {"a": 9.232, "b": 7.497, "c": 4.464, "beta": 98.26}, "sites": [["Ag", "4i", 0.3631, 0, 0.7198], ["Tc", "2a", 0, 0, 0], ["F", "4i", 0.1256, 0, 0.6938], ["F", "4i", 0.3998, 0, 0.2331], ["F", "8j", 0.122, 0.178, 0.1958]], "relaxed_in": "r²SCAN+rVV10", "starting_structure": "a calculated one from the Alexandria database"}, "ground_state": {"method": "r²SCAN+rVV10", "program": "dft", "energy_above_hull_meV_per_atom": 40}, "notes_on_the_results": {"notes": ["By their coarse meshes of k-points, the list's energies can be several meV off.", "The pairs that F bridges at over 140° are Ag–F–Tc at 4.09 Å (142°), all opposed; and Ag–F–Ag at 4.46 Å (163°), all parallel.", "This is the lowest state found from 19 collinear starts. The list's distances and energies, per Tc, are from rougher runs with fewer k-points, on the structure relaxed from parallel spins. With the two compared states relaxed and with the full k-points, the best other state whose large spins aren't parallel (spins opposed in none of the pairs at 4.46 Å and half at 5.95 Å) lies 16.0 meV per Tc higher. The list leaves out further states, from +67 up.", "It is a half-metal, with its gap in the minority spin."]}}